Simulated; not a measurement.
{"formula": "SrMg2NiF8", "space_group": "Cmmm", "property": "phonon spectrum", "method": {"name": "harmonic phonons by finite displacements in r²SCAN+U", "program": "Our DFT code for the forces and phonopy 4.13 for the interpolation, with our own scripts for the force constants and sums", "known_error": "In our tests of r²SCAN, 11 of 136 crystals with a measured structure had an imaginary mode, and in 7 crystals whose lowest mode was at 20i to 73i cm⁻¹, VASP's lay within 9 cm⁻¹ of it."}, "notes": ["Its magnetic state has less symmetry than its space group, as has any distortion that comes with it, which can split modes, and where it makes two kinds of one named point, the softer is listed.", "The LO–TO splitting is from Born charges and ε∞ found by perturbation theory in our DFT code with PBEsol+U, on the crystal as relaxed in PBEsol+U, with a U of 6.2 eV on Ni, so the longitudinal modes and the highest frequency are less sure than the rest.", "The optical frequencies at Γ are without the shift of the longitudinal modes.", "The zone's boundary is listed only where a wave doubles the cell.", "A negative frequency is an imaginary one.", "Wavevectors q are in the reciprocal axes of the conventional cell.", "The remaining notes are on the crystal's structure and ground state.", "In our tests on five chlorides and bromides, the gap in r²SCAN with a U was up to 1.5 eV too narrow. We have tested no fluoride, whose gap may be several eV too narrow.", "r²SCAN+U can choose the wrong magnetic order, or give one to a crystal that really has none."], "caution": "Some of these results are doubtful; see the notes after them.", "values": {"has_imaginary_modes": true, "most_imaginary_frequency_cm-1": -33, "most_imaginary_at": "q = (2/3, 0, 1/2)", "highest_frequency_cm-1": 605, "optical_frequencies_at_gamma_cm-1": [27, 48, 96, 147, 148, 157, 176, 184, 193, 195, 214, 235, 243, 268, 271, 276, 276, 294, 313, 316, 324, 333, 348, 361, 363, 371, 380, 440, 462, 475, 483, 484, 520], "highest_longitudinal_frequency_at_gamma_cm-1": 605, "frequencies_at_zone_boundary_cm-1": {"q = (0, 0, 1/2)": [7, 54, 55, 83, 101, 105, 118, 148, 150, 162, 192, 202, 211, 231, 232, 251, 252, 253, 268, 273, 310, 320, 326, 334, 346, 349, 356, 360, 376, 420, 473, 481, 485, 489, 509, 518], "q = (1, 0, 1/2)": [31, 38, 64, 112, 114, 133, 138, 146, 152, 155, 164, 190, 204, 216, 220, 221, 227, 276, 278, 305, 321, 330, 335, 339, 348, 351, 352, 378, 378, 393, 439, 470, 475, 479, 487, 523], "q = (1/2, 1/2, 0)": [39, 85, 92, 112, 114, 127, 130, 148, 156, 156, 176, 181, 202, 210, 212, 228, 245, 274, 279, 289, 300, 311, 325, 334, 341, 350, 368, 373, 404, 411, 413, 423, 468, 494, 528, 575], "q = (1, 0, 0)": [51, 63, 66, 74, 84, 84, 128, 132, 155, 155, 188, 194, 196, 221, 225, 228, 238, 276, 283, 289, 303, 310, 315, 330, 337, 361, 380, 385, 394, 420, 431, 459, 477, 485, 487, 523], "q = (1/2, 1/2, 1/2)": [56, 80, 98, 103, 107, 126, 136, 143, 164, 174, 197, 209, 210, 223, 224, 234, 240, 241, 266, 282, 312, 316, 322, 334, 338, 340, 357, 364, 390, 415, 426, 439, 480, 513, 518, 542]}, "dispersion_cm-1": {"(ζ, 0, 0)": {"ζ = 0": [0, 0, 0, 27, 82, 96, 147, 148, 157, 176, 187, 193, 195, 214, 243, 261, 268, 271, 276, 276, 294, 313, 316, 324, 333, 348, 361, 363, 371, 381, 440, 462, 475, 484, 520, 605], "ζ = 1/2*": [46, 63, 82, 96, 118, 126, 133, 147, 147, 153, 177, 185, 187, 196, 228, 231, 250, 276, 278, 291, 300, 325, 331, 338, 340, 353, 362, 371, 381, 399, 417, 425, 478, 495, 529, 584], "ζ = 1": [51, 63, 66, 74, 84, 84, 128, 132, 155, 155, 188, 194, 196, 221, 225, 228, 238, 276, 283, 289, 303, 310, 315, 330, 337, 361, 380, 385, 394, 420, 431, 459, 477, 485, 487, 523]}, "(0, ζ, 0)": {"ζ = 0": [0, 0, 0, 27, 48, 104, 147, 148, 157, 176, 184, 195, 214, 235, 235, 243, 270, 271, 276, 276, 294, 313, 316, 325, 333, 348, 361, 371, 380, 440, 462, 475, 483, 484, 508, 520], "ζ = 1/12*": [-1, 8, 25, 26, 50, 105, 145, 149, 155, 175, 185, 195, 213, 235, 235, 243, 268, 272, 275, 277, 294, 313, 316, 323, 334, 349, 361, 371, 381, 440, 462, 475, 483, 483, 507, 520], "ζ = 1/2*": [29, 34, 45, 73, 104, 119, 140, 145, 149, 165, 189, 201, 203, 212, 224, 247, 254, 255, 278, 286, 302, 306, 309, 314, 340, 361, 373, 377, 401, 431, 448, 460, 476, 484, 498, 524], "ζ = 1": [51, 63, 66, 74, 84, 84, 128, 132, 155, 155, 188, 194, 196, 221, 225, 228, 238, 276, 283, 289, 303, 310, 315, 330, 337, 361, 380, 385, 394, 420, 431, 459, 477, 485, 487, 523]}, "(0, 0, ζ)": {"ζ = 0": [0, 0, 0, 27, 48, 96, 147, 148, 157, 176, 184, 193, 195, 214, 235, 244, 268, 271, 276, 276, 309, 313, 324, 333, 346, 348, 363, 371, 380, 440, 452, 475, 483, 484, 512, 520], "ζ = 1/4*": [26, 27, 52, 61, 82, 84, 131, 148, 159, 171, 192, 193, 202, 225, 229, 233, 264, 273, 275, 289, 291, 317, 325, 334, 346, 355, 356, 366, 377, 425, 473, 474, 484, 484, 510, 519], "ζ = 1/2": [7, 54, 55, 83, 101, 105, 118, 148, 150, 162, 192, 202, 211, 231, 232, 251, 252, 253, 268, 273, 310, 320, 326, 334, 346, 349, 356, 360, 376, 420, 473, 481, 485, 489, 509, 518]}}, "density_of_states": {"bin_width_cm-1": 40, "percent_of_modes": [1, 6, 8, 10, 9, 10, 9, 8, 11, 9, 5, 6, 4, 4, 1, 0], "percent_imaginary": "<0.1"}, "mean_frequency_cm-1": null, "zero_point_energy_meV_per_atom": null, "vibrational_entropy_J_per_K_mol_atoms": null, "isochoric_heat_capacity_J_per_K_mol_atoms": null}, "structure": {"cell": {"a": 6.789, "b": 7, "c": 6.477}, "sites": [["Sr", "2a", 0, 0, 0], ["Mg", "4l", 0, 0.5, 0.2648], ["Ni", "2d", 0, 0, 0.5], ["F", "4i", 0, 0.3327, 0], ["F", "4j", 0, 0.3014, 0.5], ["F", "8o", 0.2129, 0, 0.2864]], "relaxed_in": "r²SCAN+U (U = 2.4 eV on Ni)", "starting_structure": "a calculated one from the Alexandria database"}, "ground_state": {"method": "r²SCAN+U", "program": "our DFT code", "energy_above_hull_meV_per_atom": 94, "magnetic_order": "antiferromagnetic", "kind_of_order_is_decided_in_this_method": false}, "notes_on_the_results": {"notes": ["The force constants are from frozen waves at 8 distinct wavevectors, on a superlattice that is at least 9 Å across. One more wave was calculated, where the interpolation was imaginary.", "There are imaginary modes at 1 of the 9 wavevectors that were calculated. The lowest calculated mode is 33i cm⁻¹ at q = (2/3, 0, 1/2). It has 60% of its kinetic energy on F, 29% on Sr and 11% on Mg. F moves furthest. So the crystal would distort at 0 K, unless zero-point motion prevents it. Heat can make such a structure stable, which harmonic phonons can't show.", "The sums over the modes don't count as values, since they need every mode to be real. With every imaginary mode taken as a real one of the same size, the sums over the zone give a mean frequency of 273 cm⁻¹, a zero-point energy of 50.8 meV per atom, and at 298 K an entropy of 24.2 and a heat capacity of 21.2 J/(K·mol of atoms).", "The forces are those of its calculated antiferromagnetic order at 0 K.", "The dispersion's lines are in the reciprocal axes of the conventional cell, and run from Γ up to the wave that doubles the primitive cell. A point with * is interpolated, which is least sure for the lowest branches, and can make a real mode imaginary. At ζ = 0 the longitudinal modes have their shift for that direction. On a superlattice under 10 Å across, a low mode with * can be off by half or more, as one was in our test of HfVGe. The moments make some equivalent directions unlike. Each line is only one of those, and its indices don't say which. Here the interpolation may well make the lowest modes too soft.", "The remaining notes are on the crystal's structure and ground state.", "The magnetic order is undecided, since the lowest states are too close to rank with confidence.", "The gap depends on the order: in r²SCAN+U and on the same k-points, another state, with a net moment of 2.0 μB per formula unit, has a gap that is 0.14 eV narrower."]}, "run_times": {"this_property": ["Our DFT code, r²SCAN+U single point (24 atoms, 32 k-points, spin-polarised): 46 s on 4 vCPUs (Intel Xeon).", "Our DFT code, r²SCAN+U single point, 111 runs (spin-polarised): from 8 s (24 atoms, 32 k-points) to 5.2 min (144 atoms, 6 k-points) on 16 vCPUs, summing to 70 min.", "Our DFT code, PBEsol+U single point (24 atoms, 36 k-points, spin-polarised): 22 s on 4 vCPUs (Intel Xeon).", "Our DFT code, PBEsol+U single point (24 atoms, 120 k-points, spin-polarised): 12 s on 16 vCPUs (Intel Xeon).", "Our DFT code, PBEsol+U relaxation (24 atoms, 36 k-points, spin-polarised, 6 steps): 18 s on 16 vCPUs (Intel Xeon).", "Our DFT code, PBEsol+U single point with band energies, 3 runs (24 atoms, 120 k-points, spin-polarised): from 9 s (bands at 33 k-points) to 44 s (bands at 95 k-points) on 16 vCPUs, summing to 89 s.", "Our DFT code, PBEsol+U DFPT permittivity and Born charges with their ground state (24 atoms, 36 k-points, further k-points of its own for the field's response, spin-polarised): 20 s on 16 vCPUs (AMD EPYC).", "phonopy, phonon spectrum and thermal properties from given force constants (12 atoms): 3 s on 4 vCPUs (AMD EPYC).", "phonopy, phonon density of states from given force constants (12 atoms): 2 s on 4 vCPUs (AMD EPYC).", "phonopy, phonon dispersion from given force constants (12 atoms): 1 s on 4 vCPUs (AMD EPYC).", "Together these used 19 vCPU-hours."]}}